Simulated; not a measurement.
{"formula": "ScTi2Ir9", "space_group": "P4/mmm", "property": "relaxed structure and formation energy", "method": {"name": "r²SCAN", "program": "dft", "known_error": "On alloys and other crystals with few anions or none in our tests, it missed measured formation enthalpies by 0.05 eV per atom and volumes by 1.5% on average. Its competing phases and elements may have used any of our builds. Put on one zero, their energies agreed within 0.13 meV per atom in nine of ten, but about one magnetic run in fifty ended in another state."}, "notes": ["A learned potential took the relaxation's first steps, and DFT finished it. No distortion of lower symmetry was looked for, except any that an order of spins or orbitals brings, so the crystal may be unstable against one.", "The values with spin–orbit coupling rest on a further run, with no atom moved. All the others leave it out.", "The hull is built from a list of measured and predicted phases of these elements, in the same method. Most of those were relaxed by a learned potential and then loosely by DFT, which in a few left the potential's cell as it was.", "In our tests the cohesive energies of 22 transition metals missed by 0.4 eV per atom on average, and a compound carries its elements' errors in proportion.", "The states at the Fermi level are averaged over about 0.1 eV.", "A label such as Ir1 counts that element's sites, in the structure's order.", "The formation energy is relative to hcp Sc (ferromagnetic in r²SCAN, unlike the real metal; the moments lower that metal by about 40 meV per Sc atom), ω-Ti (lower in r²SCAN than its usual form) and fcc Ir.", "Our list of phases has no other structure of this formula, so none was compared."], "values": {"formation_energy_eV_per_atom": -0.736, "energy_above_hull_meV_per_atom": 7, "cohesive_energy_eV_per_atom": 7.2, "band_gap_eV": 0.0, "states_at_fermi_level_per_eV_per_atom": 0.9, "unenhanced_sommerfeld_coefficient_mJ_per_K2_per_mol_of_atoms": 2.11, "density_g_per_cm3": 17.81, "volume_Å3_per_atom": 14.53, "magnetic_order": "none", "formation_energy_with_spin_orbit_eV_per_atom": -0.733, "band_gap_with_spin_orbit_eV": 0.0, "states_at_fermi_level_with_spin_orbit_per_eV_per_atom": 0.83, "dimensions_of_bonding": 3, "is_polar": false, "nearest_neighbours_Å": {"Ti–Ir": 2.69, "Ir–Ir": 2.71, "Sc–Ir": 2.74}, "neighbours": {"Sc": "12 Ir (4 at 2.74 and 8 at 2.79 Å) [cuboctahedron]", "Ti": "12 Ir (4 at 2.69 and 8 at 2.74 Å) [cuboctahedron]", "Ir1": "4 Sc at 2.74 Å and 8 Ir at 2.79 Å [cuboctahedron]", "Ir2": "8 Ir (4 at 2.72 and 4 at 2.74 Å) and 4 Ti at 2.74 Å [cuboctahedron]", "Ir3": "8 Ir (4 at 2.71 and 4 at 2.72 Å) and 4 Ti at 2.74 Å [cuboctahedron]", "Ir4": "2 Ti at 2.69 Å, 8 Ir (2 at 2.71, 4 at 2.74 and 2 at 2.79 Å) and 2 Sc at 2.79 Å [cuboctahedron]"}, "shortest_distances_of_other_pairs_Å": {"Ti–Ti": 3.87, "Sc–Sc": 3.87, "Sc–Ti": 3.88}, "lowest_mixture_of_other_formulas": [{"formula": "TiIr3", "space_group": "Pm-3m", "share_of_atoms": 0.667, "formation_energy_eV_per_atom": -0.782, "structure_is_from": "the Materials Project"}, {"formula": "ScIr2", "space_group": "P6_3/mmc", "share_of_atoms": 0.2, "formation_energy_eV_per_atom": -0.848, "structure_is_from": "OQMD"}, {"formula": "ScIr7", "space_group": "Fm-3m", "share_of_atoms": 0.133, "formation_energy_eV_per_atom": -0.389, "structure_is_from": "Alexandria"}], "energy_above_that_mixture_meV_per_atom": 7}, "structure": {"cell": {"a": 3.873, "c": 11.623}, "sites": [["Sc", "1a", 0, 0, 0], ["Ti", "2g", 0, 0, 0.3336], ["Ir", "1c", 0.5, 0.5, 0], ["Ir", "2e", 0, 0.5, 0.5], ["Ir", "2h", 0.5, 0.5, 0.3356], ["Ir", "4i", 0, 0.5, 0.173]], "relaxed_in": "r²SCAN", "before_relaxation": {"source": "a guess, made by putting other elements into another crystal's structure, and relaxing or resizing it with learned potentials", "space_group": "P4/mmm", "cell": {"a": 3.876, "c": 11.641}, "sites": [["Sc", "1a", 0, 0, 0], ["Ti", "2g", 0, 0, 0.3331], ["Ir", "1c", 0.5, 0.5, 0], ["Ir", "2e", 0, 0.5, 0.5], ["Ir", "2h", 0.5, 0.5, 0.3356], ["Ir", "4i", 0, 0.5, 0.173]]}}, "notes_on_the_results": {"notes": ["The ScIr₂ in the mixture lies 37 meV per atom below a measured form, which is in space group Fd-3m (COD 2310175).", "The relaxed crystal is itself among the listed phases, one built by analogy with a form of ScTi₂Pt₉.", "No lower state came from starting with parallel or opposed spins."]}, "run_times": {"relaxation_and_ground_state": ["The learned potential PET-MAD, first guess at the structure, which DFT may not use (12 atoms): 11 s on 4 vCPUs (Intel Xeon).", "r²SCAN single point, 23 runs (12 atoms): from 12 s (243 k-points, light settings) to 44 s (243 k-points, spin-polarised, light settings) on 4 vCPUs (AMD EPYC), summing to 8.2 min.", "r²SCAN relaxation (12 atoms, 256 k-points, 5 steps): 10 s on 16 vCPUs (AMD EPYC).", "r²SCAN single point with band energies (12 atoms, 256 k-points, bands at 126 k-points): 11 s on 16 vCPUs (AMD EPYC).", "r²SCAN single point with density of states (12 atoms, 128 k-points, 1,024-point k-mesh for the density of states): 22 s on 4 vCPUs (AMD EPYC).", "r²SCAN+SOC single point with density of states (12 atoms, 128 k-points, 1,024-point k-mesh for the density of states): 29 s on 16 vCPUs (AMD EPYC).", "Together these used 48 vCPU-minutes."]}}